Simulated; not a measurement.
{"material": "amorphous Ta₆₀Nb₄₀ oxide", "nominal_atomic_percent": {"Nb": 11.43, "O": 71.43, "Ta": 17.14}, "how_its_cells_were_made": "The learned potential PET-MAD-S 1.6 cooled 6 melts of about 98 atoms (starting temperature 4100 to 4300 K) at 89 to 95 K/ps, with its pressure corrected to DFT's, to 45% of their starting temperature, and then to 300 K in a few ps. VASP, in r²SCAN+rVV10 without spin, then relaxed each glass's atoms and volume at 0 K. Springs kept the hot anions from pairing. So fast a quench leaves more disorder than a real glass has, and the composition may really crystallise or unmix.", "cell": "Number 6 of 6. One cell's values scatter about the glass's.", "atoms_in_the_cell": {"Nb": 11, "O": 70, "Ta": 17}, "structure": {"method": "A learned potential's quench, last relaxed in r²SCAN+rVV10 by our DFT code.", "cubic_cell_side_angstrom": 10.891, "positions_angstrom": {"Nb": [[1.9, 6.71, 9.29], [3.58, 10.5, 2.68], [2.74, 3.08, 7.17], [5.98, 4.56, 6.59], [8.11, 3.91, 9.08], [10.24, 8.07, 3.06], [10.81, 1.69, 7.52], [9.21, 7.22, 10.17], [10.75, 9.34, 6.16], [8.54, 5.17, 2.14], [2.73, 10.39, 8.37]], "O": [[1.84, 6.67, 7.45], [4.56, 3.2, 6.35], [9.28, 3.0, 7.65], [10.55, 5.43, 6.09], [7.51, 3.59, 2.02], [1.94, 1.65, 6.19], [5.95, 4.87, 4.77], [4.37, 4.05, 0.75], [7.51, 0.03, 10.14], [8.31, 2.49, 10.14], [6.02, 9.1, 9.54], [10.62, 2.75, 5.64], [10.43, 7.82, 0.99], [3.88, 6.99, 9.38], [10.69, 0.39, 6.04], [1.26, 8.24, 2.59], [2.29, 4.47, 6.06], [2.63, 9.8, 1.24], [3.11, 6.91, 4.74], [6.54, 4.78, 9.96], [9.63, 0.56, 8.57], [1.91, 4.77, 1.58], [9.14, 9.23, 9.98], [5.36, 10.35, 1.47], [8.87, 9.19, 2.31], [1.39, 4.98, 9.86], [3.67, 3.79, 8.8], [7.38, 1.27, 3.52], [7.83, 4.92, 7.04], [10.17, 9.69, 4.23], [6.54, 8.78, 7.02], [6.27, 3.12, 8.18], [1.48, 9.48, 7.01], [0.28, 7.76, 5.16], [10.27, 1.22, 3.44], [6.91, 0.31, 7.77], [2.03, 7.07, 0.51], [10.16, 4.43, 1.41], [5.92, 7.56, 4.72], [7.62, 9.86, 4.51], [6.94, 2.68, 5.75], [3.7, 1.37, 2.23], [1.05, 3.11, 8.12], [1.92, 8.9, 9.59], [0.99, 5.86, 3.67], [9.22, 6.57, 3.36], [3.65, 5.05, 3.18], [2.03, 0.06, 3.84], [1.35, 0.65, 8.59], [9.24, 9.14, 7.22], [2.1, 2.58, 0.75], [0.04, 7.28, 9.4], [3.9, 10.54, 9.87], [5.33, 6.15, 7.29], [4.0, 8.98, 7.49], [8.52, 4.19, 4.2], [10.66, 2.23, 10.55], [4.08, 7.36, 2.28], [3.96, 1.11, 7.72], [1.89, 2.83, 3.55], [8.31, 6.38, 0.72], [7.79, 7.52, 8.89], [5.44, 1.8, 10.48], [5.43, 0.35, 5.52], [8.74, 0.7, 1.41], [5.07, 3.0, 3.21], [6.61, 5.95, 2.51], [4.53, 9.56, 3.97], [9.31, 5.22, 9.59], [0.11, 10.51, 0.29]], "Ta": [[5.73, 1.48, 6.94], [8.8, 0.01, 3.19], [1.58, 6.22, 5.48], [5.09, 3.58, 10.01], [5.16, 6.36, 3.49], [9.47, 0.7, 10.57], [0.97, 1.5, 4.45], [6.04, 9.4, 5.23], [2.33, 6.48, 2.39], [5.16, 7.83, 8.3], [5.62, 10.79, 10.63], [1.14, 8.93, 0.49], [7.86, 9.56, 8.57], [6.8, 3.02, 3.74], [0.73, 3.75, 0.28], [3.3, 3.31, 2.22], [9.34, 4.14, 5.93]]}}, "density": {"method": "The volume that VASP's r²SCAN+rVV10 gave after the learned potential's quench.", "known_error": "It was 4% from the measured density (root mean square) in 45 oxide glasses and dense films.", "g_per_cm3": 6.71}, "thermal_conductivity": {"method": "Calculated by the harmonic theory of Allen and Feldman, in r²SCAN+rVV10 without spin, by our plane-wave PAW DFT code. That relaxed the cell's atoms again at its volume, to 0.003 eV/Å, and found its force constants by perturbation theory, at 500 eV and Γ. They were interpolated to 4×4×4 wavevectors, with the long-ranged forces of the Born charges. A mode's diffusivity sums its couplings to the others by the heat flux, and we gave that sum's delta function a Gaussian's standard deviation of 1.1 meV, which is four spacings of the lower half of the modes. The modes have Bose–Einstein statistics, and the structure is frozen at every temperature. Anharmonicity, the long free paths of sound waves, any electrons' heat and a film's interfaces are left out.", "known_error": "It usually reads low, and it failed its check on films. For about 55 bulk oxide glasses at room temperature, it gave a median 0.8 of the measured value, and 0.65 to 1.1 for eight in ten. About a quarter of those were measured as diffusivities, which we multiplied by our own heat capacities. For 19 oxide and nitride films the median was 0.8 too, but that range was 0.5 to 1.6, and it predicted the changes between one laboratory's films no better than assuming none. In–Zn and In–Ga–Zn oxides read 0.45 to 0.75, and no oxide of Hf or Zr could be checked. Other temperatures are nearly unchecked, and the cold values can be much lower still, as Si₃N₄'s was at 100 K.", "cautions": ["Some of these results are doubtful; see the notes after them."], "at_300_k_w_per_m_k": 0.829, "along_x_y_and_z_at_300_k_w_per_m_k": [0.917, 0.835, 0.735], "by_temperature_w_per_m_k": {"100 K": 0.421, "150 K": 0.577, "200 K": 0.689, "250 K": 0.769, "300 K": 0.829, "400 K": 0.907, "500 K": 0.953, "600 K": 0.981}, "notes_on_the_results": {"cautions": ["In this cell, some interpolated modes away from Γ are imaginary, and are left out."]}}, "dielectric_response": {"method": "Perturbation theory in r²SCAN+rVV10 by our DFT code, on a shifted 2×2×2 mesh, with the ions' part from the harmonic modes at Γ. One soft mode can dominate that part in a cell.", "known_error": "These weren't themselves checked against measurements. In 356 oxide cells both constants were a median 2% above those of a method in VASP, whose static constant erred by about 25% against measured oxides. That one was 1.6 to 1.8 times too high for five of nine films with much La or Zr, and only 0.4 to 0.6 of the four highest measured constants, those of Nb₂O₅, SrTa₂O₆, LaLuO₃ and a bismuth borate.", "electronic_dielectric_constant": 4.83, "static_dielectric_constant": 28.2, "mean_born_charges_e": {"Nb": 6.48, "O": -2.6, "Ta": 6.52}}, "run_times": ["r²SCAN+rVV10 relaxation, perturbation theory with a field and Allen–Feldman sums in our DFT code (98 atoms): 481 s on 16 vCPUs (AMD EPYC)."]}